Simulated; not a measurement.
{"step": "CH3N(CH)CHCH(O)N(CH3)CH3* → CH3N(C)CHCH(O)N(CH3)CH3* + H*", "face": "Co(0001)", "about": "Part of a network of reactions for the thermal atomic layer deposition of Co on itself. The slab was cut from the crystal at rev-vdW-DF2's lattice (a = 2.478, c = 4.003 Å), and is 6.0 Å thick, with its lowest 50% of atoms held. It's a magnet in rev-vdW-DF2, with up to 1.7 μB on an atom, and the learned potentials that proposed its structures take no spin. In rev-vdW-DF2's tests of this slab with Cl, CO and an adatom, a finer k-mesh than the energies' moved an energy of adsorption by up to 0.02 eV (1.2%), a wider cell (where the site was the same) by 0.01 eV (0.7%), and more held layers by 0.02 eV (0.9%), where the percentages are of those energies' mean size. r²SCAN+rVV10 makes the clean slab a stronger magnet than rev-vdW-DF2 does (1.80 μB an atom against 1.67), and can stand apart on it: counted from CH₄ and H₂, it puts a C atom 0.67 eV higher, against at most 0.13 on the pure metals without spin.", "method": "Plane-wave PAW DFT in our DFT code. rev-vdW-DF2 made the structures and vibrations, from starts that learned potentials proposed, and r²SCAN+rVV10, optB88-vdW and RPBE are single points on those structures. optB88-vdW is close kin to rev-vdW-DF2, so their agreement shows little, and RPBE has no dispersion, so it binds large fragments too weakly. A star marks what is adsorbed. Each fragment is alone in its cell on a clean face, where a film that grows is crowded and rough. Energies are electronic, with no zero-point energy unless they say so. The slab is Co64, with its lowest 32 atoms held, in a cell of 0.85 nm² by 22.5 Å, with a dipole correction. Its k-mesh is 2×2 shifted for structures and 3×3 shifted for energies, which are extrapolated from a Gaussian smearing of 0.2 eV. Each energy had a search for lower electronic states. rev-vdW-DF2's also tested for a magnet, and the other methods have spin only where it found one. Wavenumbers are with the slab held still, so by the reduced mass the stretch of a bond to one of its atoms is too low, by up to about half where that atom is much the lighter. Reactants and products are each at their lowest found, and apart, from runs that aren't among those timed here. Atoms count as bonded within 1.22 times the sum of their covalent radii plus 0.1 Å, and hollows of different stacking aren't told apart.", "search": "The learned potential PET-MAD began 18 scans and 40 guesses with the bonds half made, and refined the lowest, which it also tried at 24 other places. Another learned potential climbed from 32 copies of the lowest tops. DFT tried 3 of the lowest paths, and a lower one may exist. Moves between sites and conformers are taken to be faster than the step. One calculator jumped between all these structures, which is the likely cause of any warning on its trajectory's energy.", "known_errors": ["Against 15 barriers of small molecules on Ru, Rh, Ir and NiAl, derived from measurements (three are those of functionals that match molecular beams, one of them RPBE), the mean absolute error was 0.41 eV (46% of the mean size) in rev-vdW-DF2, 0.50 (55%) in r²SCAN+rVV10, 0.35 (39%) in optB88-vdW and 0.16 (18%) in RPBE. On average rev-vdW-DF2 put the 7 from the gas 0.56 eV (77%) too low, the 5 splittings on the surface 0.29 eV (31%) too low and the 3 recombinations 0.28 eV (22%) too high. In rev-vdW-DF2, 29 differences between them of over 0.2 eV (0.87 on average) were 58% off, and 86% had the right sign. So rev-vdW-DF2 missed our pass mark (0.2 eV and 25%, with differences under 50% off and 85% right in sign). RPBE met it. Trends between faces are barely tested. No measured case had a halogen, a precursor or a large ligand, or was on Mo or a silicide.", "A random 162 steps were searched again on PET-MAD alone, about three times as hard and from another seed. In rev-vdW-DF2 its top was over 0.1 eV lower (about 14% of a typical barrier) in 24, and that much higher in 11. Only 10 of the lower ones were converged saddles that lead to the products, and those were at most 0.5 eV lower.", "As a test of the program alone, VASP made r²SCAN+rVV10 single points on the same structures for 1099 steps of smaller fragments without spin. Its barriers differed from our DFT code's by a mean 0.004 eV (0.6% of their mean size), and by at most 0.03."], "outcome": "The top is a saddle that was converged on DFT's forces, with a negative curvature along its mode. DFT relaxations from its two sides gave the structures before and after it. Those could stop at 0.05 eV/Å, so either may be a shelf and no true minimum.", "top_above_the_reactants_eV": {"rev-vdW-DF2": 0.42, "r²SCAN+rVV10": 0.62, "optB88-vdW": 0.46, "RPBE": 0.48, "range": "0.20 eV, 40% of their mean size (0.20 eV without RPBE)"}, "reaction_energy_eV": {"rev-vdW-DF2": -0.2, "r²SCAN+rVV10": -0.04, "optB88-vdW": -0.17, "RPBE": -0.18, "range": "0.16 eV, 108% of their mean size (0.16 eV without RPBE)", "signs": "agree"}, "rates": {"about": "By transition-state theory, at kT/h over the highest in free energy of the top and the two sides, with no tunnelling, diffusion or count of equivalent paths. Where two fragments meet, a constant is per site, and is to be multiplied by both coverages. The adsorbate's atoms vibrate harmonically on a rigid slab, with imaginary modes and those under 50 cm⁻¹ raised to that, which understates the entropy of what is loosely bound.", "°C": [200, 300, 400], "forward": {"rev-vdW-DF2_zero_point_change_to_the_top_eV": -0.13, "rev-vdW-DF2_prefactor_over_the_top_at_300_°C_per_s": "1.1e+13", "log10_rate_constant_per_s": {"rev-vdW-DF2": [9.8, 10.4, 10.9], "r²SCAN+rVV10": [7.7, 8.7, 9.4], "optB88-vdW": [9.3, 10.1, 10.6], "RPBE": [9.1, 9.9, 10.4], "range": [2.1, 1.7, 1.5], "range_without_RPBE": [2.1, 1.7, 1.5]}}, "backward": {"rev-vdW-DF2_zero_point_change_to_the_top_eV": -0.03, "rev-vdW-DF2_prefactor_over_the_top_at_300_°C_per_s": "1.2e+13", "log10_rate_constant_per_s": {"rev-vdW-DF2": [6.7, 7.9, 8.7], "r²SCAN+rVV10": [6.3, 7.5, 8.4], "optB88-vdW": [6.6, 7.8, 8.6], "RPBE": [6.3, 7.5, 8.4], "range": [0.4, 0.4, 0.3], "range_without_RPBE": [0.4, 0.4, 0.3]}}}, "in_rev-vdW-DF2": {"apart": {"CH3N(CH)CHCH(O)N(CH3)CH3*": "C to 3 Co; N to 1 Co (×2); C to 1 Co; O to 1 Co", "CH3N(C)CHCH(O)N(CH3)CH3*": "C to 3 Co; N to 1 Co (×2); C to 1 Co; O to 1 Co", "H*": "H to 3 Co"}, "along_the_path": {"before": {"eV_against_the_top_on_the_structures_mesh": -0.41, "parting_C1–H2_Å": 1.13, "bonded": "C to 3 Co; N to 1 Co (×2); C to 1 Co; O to 1 Co"}, "top": {"eV_against_the_top_on_the_structures_mesh": 0.0, "parting_C1–H2_Å": 1.62, "bonded": "C to 3 Co; H to 1 Co; N to 1 Co (×2); C to 1 Co; O to 1 Co"}, "after": {"eV_against_the_top_on_the_structures_mesh": -0.65, "parting_C1–H2_Å": 2.98, "bonded": "C to 3 Co; H to 3 Co; N to 1 Co (×2); C to 1 Co; O to 1 Co"}}, "at_the_top": {"bonds_to_the_slab_Å": {"C1–Co(s)": [1.84, 1.84, 1.93], "H2–Co(s)": [1.53], "N3–Co(s)": [2.14], "C8–Co(s)": [2.02], "O12–Co(s)": [1.89], "N13–Co(s)": [2.17]}, "own_bonds_Å": {"C1–N3": 1.38, "N3–C4": 1.47, "N3–C8": 1.49, "C8–C10": 1.54, "C10–O12": 1.37, "C10–N13": 1.52, "N13–C14": 1.48, "N13–C18": 1.48}, "bader_charge_e": -1.13, "bader_charges_e": {"C1": -0.03, "N3": -1.03, "C4": 0.3, "C8": 0.1, "C10": 0.83, "O12": -1.06, "N13": -0.91, "C14": 0.28, "C18": 0.28}, "work_function_eV": {"clean": 5.21, "with_it": 3.72}, "d_band_centre_of_the_bonded_atoms_when_clean_eV": -1.39, "moment_of_the_cell_μB": {"clean": 106.89, "with_it": 104.15}, "largest_move_of_a_slab_atom_Å": 0.15, "wavenumbers_cm-1": "767i 84 99 129 171 180 197 206 259 282 293 302 321 352 386 399 420 443 458 487 505 559 655 688 807 852 894 896 968 996 1029 1065 1085 1095 1131 1139 1154 1198 1251 1266 1288 1304 1367 1386 1393 1412 1421 1423 1433 1446 1449 1813 2724 2871 2879 2920 2921 2959 2980 3007 3010 3024 3044", "structure_Å": "C1 0.00 0.00 1.17; H2 -1.29 -0.84 1.68; N3 1.06 -0.24 2.02; C4 0.96 -1.16 3.16; H5 1.91 -1.70 3.27; H6 0.15 -1.87 2.96; H7 0.73 -0.59 4.08; C8 2.11 0.82 1.99; H9 1.75 1.68 2.58; C10 3.44 0.25 2.53; H11 3.40 0.13 3.64; O12 3.75 -0.96 1.96; N13 4.58 1.23 2.29; C14 5.79 0.68 2.94; H15 6.65 1.33 2.71; H16 5.98 -0.33 2.56; H17 5.65 0.62 4.04; C18 4.30 2.54 2.92; H19 4.06 2.40 4.00; H20 5.18 3.19 2.82; H21 3.45 3.03 2.42; Co(s) 1.25 -0.87 -0.02; Co(s) -0.06 1.41 -0.01; Co(s) -1.28 -0.83 0.15; Co(s) 2.38 1.34 0.06; Co(s) 3.71 -0.89 0.07; Co(s) 4.88 1.35 0.14"}}, "run_times": ["a search for a fragment's poses with the learned potential PET-MAD (85 atoms): 1,227 s on 16 vCPUs (Intel Xeon).", "a search for a step's saddles with the learned potential PET-MAD (85 atoms): 838 s on 16 vCPUs (AMD EPYC).", "rev-vdW-DF2 search for a saddle and its ends in our DFT code, with the learned potential PET-MAD choosing the steps, 2 runs (85 atoms): 687 to 810 s each on 16 vCPUs (AMD EPYC, Intel Xeon).", "rev-vdW-DF2 relaxation of a slab in our DFT code (64 atoms): 82 s on 16 vCPUs (Intel Xeon).", "rev-vdW-DF2 single point on a slab in our DFT code, with a search for lower electronic states, 3 runs (64 to 85 atoms): 138 to 472 s each on 16 vCPUs (Intel Xeon).", "r²SCAN+rVV10 single point on a slab in our DFT code, with a search for lower electronic states, 2 runs (64 to 85 atoms): 241 to 278 s each on 16 vCPUs (AMD EPYC).", "optB88-vdW single point on a slab in our DFT code, with a search for lower electronic states, 2 runs (64 to 85 atoms): 277 to 323 s each on 16 vCPUs (AMD EPYC, Intel Xeon).", "RPBE single point on a slab in our DFT code, with a search for lower electronic states, 2 runs (64 to 85 atoms): 124 to 221 s each on 16 vCPUs (AMD EPYC).", "searches for saddles and their ends with a learned potential, and not DFT (85 atoms): 20 s on one shared H100.", "rev-vdW-DF2 force constants of an adsorbate by finite differences in our DFT code, 4 runs (85 atoms): 864 to 974 s each on 16 vCPUs (AMD EPYC, Intel Xeon)."]}